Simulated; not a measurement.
{"compound": "Ru(C6H5O)(C5H5)", "formula": "C11H10ORu", "g_per_mol": 259.3, "ligands_with_charges_guessed_from_their_bond_lengths": {"C6H5O": "[O-]C=C1C=CC=C1, bound by 5 C in the start", "C5H5": "c1cc[cH-]c1, bound by 5 C in the start"}, "crystal": "This packing is hypothetical. The start is the measured structure of Fe(C6H5O)(C5H5) (at 293 K, Lousada et al., 2008, doi:10.1021/jp7107818; COD 1504360), with its Fe replaced by Ru. A real crystal of the compound, if there is one, may pack or join in another way, which would probably make it less volatile. As it's used here, it's in P2_12_12_1 and is made of molecules, with 4 C11H10ORu in a primitive cell.", "method": "Plane-wave PAW DFT in VASP 6.6.1, at 520 eV, without spin–orbit coupling. rev-vdW-DF2 relaxed the crystal, with its cell and in its starting symmetry unless a mode at Γ proved clearly unstable, and the free molecule. r²SCAN-D4, r²SCAN+rVV10 and, in all but the dearest crystals, PBE0-D4 are single points on those structures. The compound is taken to stay this crystal and to evaporate whole: melting, other crystal forms, the loss of a ligand and decomposition weren't calculated, so a value doesn't show that it can be sublimed. Each molecule is in a cube that keeps it over 9 Å from its images, with a dipole correction. The crystal's k-mesh is 2×2×2 for its energies, in a primitive cell of 7.8×10.7×10.6 Å. PBE0's exact exchange is cut off at 7 Å in both phases. No larger or smaller molecule was tried in the vapour. Every method shares rev-vdW-DF2's harmonic vibrations. The crystal has no thermal expansion or disorder, which overstates the entropy of sublimation and the pressure. The gas is ideal, with one conformer and any mirror image. Above its melting point the real pressure is the liquid's, which is lower. The vibrations come from finite differences, of 0.015 Å in the gas and 0.015 Å in the crystal, in a cell of 184 atoms at one k-point, with Phonopy and no dipole–dipole correction. Imaginary modes count as real, and none as under 8 cm⁻¹. By our own approximation, each group that can turn has a weak further spring, so that its entropy tends to a free rotor's and doesn't grow without limit.", "known_errors": ["In a check against measurements, rev-vdW-DF2 met our marks for enthalpies and temperatures, but missed our mark for changes between like compounds. They're mostly halides, carbonyls, cyclopentadienyls and β-diketonates, with no amide or alkoxide. Some vibrations, single points and gases' shapes were redone after its first scores.", "On 69 measured crystals the enthalpy's mean error was 13% in rev-vdW-DF2, 13% in r²SCAN-D4, 19% in r²SCAN+rVV10 and 11% in PBE0-D4, with biases of +8%, +3%, +17% and +3%. Part of that is the measurements', as two of one compound differ by 13% on average, in the 39 that have several. In rev-vdW-DF2 the change between 92 like pairs was off by 14 kJ/mol (81% of its mean size), with the right sign in 40 of the 53 changes of 10 kJ/mol or more.", "On 29, the kelvins at which a measured pressure is reached were off by 8%, 12%, 8% and 12%, in that order of methods, and the pressures by a mean 1.0, 1.6, 1.0 and 1.7 powers of ten. For the 16 metal-organics, hypothetical packings included, log10 of the calculated pressure over the measured one averaged +1.2, +1.9, +0.1 and +2.4, and 9 M(acac)3's entropies of sublimation were 12 to 20% too high, which r²SCAN+rVV10's high enthalpies offset.", "Hypothetical packings were off by 24% in 25 enthalpies and 15% in 6 temperatures, in rev-vdW-DF2. The worst temperature, ZrBr4's, was off by -44%.", "A second DFT program, our DFT code, repeated 44 early crystals' static energies on the same structures. It differed by a mean 1.5% in r²SCAN+rVV10, but was always lower in rev-vdW-DF2: by 4 to 7% for compounds with carbon, and by up to 18% for halides.", "In small crystals, 680 eV (six tested) or finer grids (five) moved the static energies by 0.6% at most. Another 3 Å on the least vacuum and the mesh's least repeat (eleven) moved them by up to 0.3%, or 2% in SbI3. A larger cell for the vibrations moved six crystals' entropies by up to 1.6%, and their lowest optical modes by up to 7%, but in 39 whose first cell had forces of over 0.04 eV/Å it moved the entropy by up to 6%, and in 17 of those a low mode by 10 to 58%. ", "For a random 30 early molecules of over 35 atoms, a longer search of the gas's shapes, from another seed, gained at most 0.6 kJ/mol (0.3% of the static energy). "], "spin": {"net_unpaired_electrons": "0", "about": "No other spin of the crystal's own molecule was calculated."}, "sublimation": [{"change": "Ru(C6H5O)(C5H5), crystal → Ru(C6H5O)(C5H5), gas", "static_energy_kJ_per_mol": {"rev-vdW-DF2": 102.7, "r²SCAN-D4": 95.9, "r²SCAN+rVV10": 110.2, "PBE0-D4": 92.1, "range": "18.1 kJ/mol, 18% of their mean size"}, "enthalpy_at_298_K_kJ_per_mol": {"rev-vdW-DF2": 96.2, "r²SCAN-D4": 89.4, "r²SCAN+rVV10": 103.7, "PBE0-D4": 85.7, "range": "18.0 kJ/mol, 19% of their mean size"}, "entropy_at_298_K_and_1_bar_J_per_mol_K": 210, "zero_point_change_kJ_per_mol": -4.4}], "vapour_pressure_over_the_crystal": {"°C": [25, 50, 100, 150], "log10_Pa": {"r²SCAN-D4": [0.3, 1.5, 3.4, 4.9], "r²SCAN+rVV10": [-2.2, -0.8, 1.4, 3.1], "PBE0-D4": [1.0, 2.1, 5.3]}, "K_at_which_it_is_133_Pa_(1_Torr)": {"rev-vdW-DF2": 364, "r²SCAN-D4": 338, "r²SCAN+rVV10": 392, "PBE0-D4": 323, "range": "69 K, 19% of their mean size"}}, "parts_of_the_first_static_energy_kJ_per_mol": {"parting_the_rigid_molecules_in_rev-vdW-DF2": 104.8, "their_relaxing_in_the_gas_in_rev-vdW-DF2": -2.1, "the_D4_term_of_r²SCAN-D4": 53.0, "the_D4_term_of_PBE0-D4": 90.0}, "in_rev-vdW-DF2": {"mean_bonds_Å": {"relaxed_crystal": {"Ru–C": 2.187}, "gas": {"Ru–C": 2.184}}, "crystal": {"density_g_per_cm3": 1.957, "short_contacts_between_molecules_Å": {"C···H": 2.64, "O···H": 2.41, "H···H": 2.29, "Ru···C": 4.31}, "lowest_optical_modes_at_Γ_cm-1": "34 34 34 42 43 49 52 53 53 55 56 61", "space_group": "P2_12_12_1", "hall_symbol": "P 2ac 2ab", "cell_Å_and_degrees": [7.825, 10.551, 10.659, 90.0, 90.0, 90.0], "fractional_sites": "Ru 0.4705 0.0347 0.6389; O 0.4728 0.7850 0.3680; C 0.3710 0.8198 0.4501; C 0.7447 0.0159 0.6775; C 0.6568 0.9092 0.7304; C 0.6806 0.1281 0.7371; C 0.5376 0.9549 0.8219; C 0.5527 0.0903 0.8262; C 0.2207 0.1193 0.5961; C 0.3459 0.1678 0.5095; C 0.2126 0.9848 0.5811; C 0.4162 0.0641 0.4399; C 0.3324 0.9501 0.4830; H 0.2972 0.7484 0.5058; H 0.8432 0.0116 0.6054; H 0.6766 0.8104 0.7061; H 0.7236 0.2247 0.7202; H 0.4509 0.8973 0.8776; H 0.4804 0.1530 0.8872; H 0.1454 0.1744 0.6627; H 0.3806 0.2671 0.4990; H 0.1294 0.9185 0.6306; H 0.5136 0.0688 0.3670"}, "gas": {"Ru(C6H5O)(C5H5)": {"search": "The learned potential OrbMol-v2 relaxed 24 shaken starts, with any groups turned, and no other isomer tried. DFT relaxed the shape that it has in the crystal's start, and the potential's lowest. They ended within 0.3 kJ/mol. One ring was then turned halfway to its next atom and it was relaxed again, which gained under 0.3 kJ/mol, if anything.", "ligand_atoms_at_bonding_distance": "Ru has 10 C", "dipole_D": 4.17, "symmetry_within_0.3_Å": {"symmetry_number": 1, "is_chiral": true}, "lowest_modes_cm-1": "28 67 140 160 191 220 326 370 381 404 426 451", "structure_Å": "Ru 0.136 -0.216 -0.275; O -1.587 1.819 2.579; C -0.487 1.814 2.031; C 0.157 -1.832 1.203; C 1.416 -1.806 0.516; C -0.874 -2.086 0.240; C 1.164 -2.045 -0.876; C -0.252 -2.218 -1.046; C 0.800 1.508 -1.460; C -0.608 1.309 -1.668; C 1.015 1.761 -0.070; C -1.274 1.444 -0.411; C -0.274 1.733 0.588; H 0.456 1.871 2.635; H 0.006 -1.675 2.269; H 2.390 -1.644 0.971; H -1.937 -2.167 0.450; H 1.913 -2.096 -1.662; H -0.762 -2.422 -1.985; H 1.568 1.473 -2.229; H -1.083 1.093 -2.623; H 1.969 1.967 0.411; H -2.339 1.357 -0.217"}}}, "run_times": ["r²SCAN single point on a molecule, to choose its spin, in VASP (23 atoms): 52 s on 16 vCPUs (AMD EPYC).", "rev-vdW-DF2 relaxation of a crystal and its cell in VASP (92 atoms): 1,194 s on 16 vCPUs (AMD EPYC).", "rev-vdW-DF2 force constants of a crystal by finite differences in VASP, 3 runs (184 atoms): 3,824 to 6,748 s each on 16 vCPUs (AMD EPYC).", "phonons and free energies from the force constants, in Phonopy (92 atoms): 3 s on 4 vCPUs (AMD EPYC).", "single points on a crystal, up to r²SCAN+rVV10, in VASP (92 atoms): 220 s on 16 vCPUs (AMD EPYC).", "single points on a crystal, up to PBE0, in VASP (92 atoms): 1,736 s on 16 vCPUs (AMD EPYC).", "rev-vdW-DF2 single point on a molecule in its crystal's shape, in VASP (23 atoms): 86 s on 16 vCPUs (Intel Xeon).", "a search of a molecule's shapes, with the learned potential OrbMol-v2 (23 atoms): 69 s on 8 vCPUs (Intel Xeon).", "rev-vdW-DF2 relaxation of a molecule in VASP, 3 runs (23 atoms): 742 to 1,045 s each on 16 vCPUs (AMD EPYC, Intel Xeon).", "rev-vdW-DF2 force constants of a molecule by finite differences in VASP, 3 runs (23 atoms): 1,343 to 1,580 s each on 16 vCPUs (AMD EPYC).", "single points on a molecule, up to r²SCAN+rVV10, in VASP (23 atoms): 218 s on 16 vCPUs (AMD EPYC).", "single points on a molecule, up to PBE0, in VASP (23 atoms): 191 s on 16 vCPUs (AMD EPYC)."]}